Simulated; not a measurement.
{"formula": "MgZnSn2As4", "space_group": "I-4", "property": "point defect", "of": {"defect": "Zn on Mg's site"}, "method": {"name": "r²SCAN+rVV10 supercell at one k-point, searched from several starting structures in PBEsol, corrected for its size, and set against HSE06's band edges", "program": "VASP 6.6.1, with our DFT code for the band edges and the permittivity, and pydefect 0.10.1 for the correction", "known_error": "This sort of defect wasn't checked systematically, but donors' levels deeper than 0.1 eV were 0.4 eV from measured ones on average, and anion vacancies' 0.6 eV; formation energies were 0.5 eV off for Schottky and Frenkel pairs, nearly all in halides, and a like calculation of neutral oxygen vacancies was 0.8 eV off."}, "notes": ["Charges from +2 to −2 were calculated, in a supercell of 48 atoms whose images lie 11.1 Å apart. There, at one mean-value k-point, away from Γ, VASP relaxed eleven defect structures with PBEsol, and then, with r²SCAN+rVV10, the best at each charge that the defect held. A relaxation stops, often at its first step in the second functional, once it is predicted to gain under 4 meV more in the first or 8 meV in the second, and that gain is counted. One that runs out of steps may have up to 50 meV left. The size correction (after Kumagai and Oba) uses a static permittivity of 13.6 to 14.1 by axis.", "An electron that might trap itself beside it wasn't sought. Only the nearest neighbours are listed, so longer bonds may be left out."], "caution": "Some of these results are doubtful; see the notes after them.", "values": {"host_band_gap_eV": 0.97, "stable_charges": [0], "transition_levels": [], "formation_energy_with_fermi_level_at_valence_band_top_eV": {"0": 0.0}, "formation_energy_with_fermi_level_in_mid_gap_eV": 0.0, "growth_for_these_energies": {"favours_the_defect": "most", "chemical_potentials_from_elements_at_0_K_eV": {"Zn": -0.65, "Mg": -1.26}, "in_equilibrium_with": ["the phases into which the crystal would decompose, in its place", "solid ZnSnAs₂ from the Materials Project"]}}, "structure": {"cell": {"a": 5.942, "c": 11.848}, "sites": [["Mg", "2a", 0, 0, 0], ["Zn", "2c", 0, 0.5, 0.25], ["Sn", "2b", 0, 0, 0.5], ["Sn", "2d", 0, 0.5, 0.75], ["As", "8g", 0.2376, 0.2593, 0.1288]], "relaxed_in": "r²SCAN+rVV10", "starting_structure": "a calculated one from the Open Quantum Materials Database"}, "ground_state": {"method": "r²SCAN+rVV10", "program": "our DFT code", "energy_above_hull_meV_per_atom": 8, "magnetic_order": "none"}, "notes_on_the_results": {"notes": ["Aligned by the mean electrostatic potential, HSE06's valence-band top lies 0.18 eV below r²SCAN+rVV10's, and its conduction-band bottom 0.17 eV above r²SCAN+rVV10's, whose gap is 0.62 eV with the supercell's settings. These values leave out spin–orbit coupling, which narrows the ground state's gap by 0.08 eV. Unless it is said below, a deep level stays put while those edges move, so its depth changes by that edge's shift.", "The defect is neutral at every Fermi level, with no level in the gap.", "At a charge of 0, it has 4 As at 2.47 Å, where Mg had 4 As at 2.59 Å.", "These energies put the crystal 8 meV per atom above its competing phases of other formulas, which is within the functional's error, so it is taken as level with them, which narrows the chemical potentials' range or fixes them.", "With the Fermi level at the valence-band top, the formation energy is 4.06 eV at a charge of −2. By these runs that charge is never stable, and in a larger cell the defect may not keep it.", "The remaining notes are on the crystal's structure and ground state.", "At its size, the gap in r²SCAN+rVV10 is typically 20 to 40% too narrow, by our tests, and can be under half the real one."]}, "run_times": {"this_property": ["Our DFT code, r²SCAN single point, 2 runs (8 atoms): 8 s (4×4×4 k-mesh) and 13 s (200 k-points) on 4 vCPUs.", "Our DFT code, r²SCAN single point with band energies, 3 runs (8 atoms): from 9 s (5×5×5 k-mesh, bands at 4 k-points) to 29 s (128 k-points, bands at 97 k-points) on 4 vCPUs (AMD EPYC), summing to 49 s.", "Our DFT code, HSE06 single point with band energies (8 atoms, 75 k-points, bands at 1 k-point): 51 s on 16 vCPUs (AMD EPYC).", "Our DFT code, r²SCAN DFPT Γ-point phonons, permittivity and Born charges with their ground state (8 atoms, 200 k-points, further k-points of its own for the field's response): 2.3 min on 16 vCPUs (AMD EPYC).", "pydefect, finite-size charge corrections, 11 runs: 2 to 3 s each on 4 vCPUs, summing to 27 s.", "Its runs, timed or not, include those on the perfect crystal, and any on an element, but not those behind its hull of competing phases."]}}